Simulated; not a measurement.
{"film": "amorphous In–Ga–Zn oxide (In:Ga:Zn = 1:3:2)", "defect": "one added O", "series": "Added O atoms in amorphous In–Ga–Zn oxide (In:Ga:Zn = 1:3:2), from site to site", "method": "Plane-wave PAW DFT in our DFT code, at the one k-point (¼, ¼, ¼) and at the film's own fixed lattice. r²SCAN found the structures, with the middle of a smooth cutoff at 330 eV in the searches and then at 540 eV. HSE06, DD-PBE0 and HISS are single points at those structures, at 510 eV. DD-PBE0 has 1/ε∞ = 0.294 of exact exchange, by the film's calculated ε∞, and HISS is a double range-separated hybrid. An even number of electrons was relaxed without spin, and then tested for a lower magnetic state in r²SCAN, but in the hybrids only at a peroxide's saddles with a narrow gap. \"HSE06, relaxed\" is no single point, but has each structure converged again in HSE06. At each charge DFT relaxed starting structures about the site. Where a first round of those gave a form of the wanted sort, with an even number of electrons, a learned potential proposed more. The lowest form of that sort was taken, which needn't be the lowest in the cell. Where hops were searched, it then settled, step by step, into any lower minimum that it reaches with its charge kept, either over less than 0.2 eV or, if that minimum is no hop away, by a way no higher than its lowest hop. The film wasn't annealed about it. At −2 the added O is an oxide ion like the rest, and is taken to be the one that is left over when all O are matched to the perfect film's sites by the least movement. At 0 two O are bonded, as a peroxide. The first starts lay within about 3.5 Å of the chosen O, and were followed wherever they relaxed to. The charge −1, which has one hole within 4.2 Å of the added O, was searched from their forms. A single hole counts as trapped if two atoms have at least 0.45 of its spin in r²SCAN, by Hirshfeld's moments. r²SCAN tends to spread a hole, and to distort the film too little about it. It may find none where a hybrid would, and the hybrids' single points may bind one too weakly. That, or a missed form, would make the correlation energy U too low. So a hole was also relaxed in HSE06 directly, with the metals pushed back from one O near the defect, and the spin set there. It began from r²SCAN's lowest minimum, or from the form with no hole, and r²SCAN's starts may include its result. In \"HSE06, relaxed\", levels and comparisons between sites take the lower of the two forms, unless that hole went over 4.2 Å away. Where it's over 0.1 eV the lower, those comparisons leave out the other methods' values that involve this charge, as a film's means always do. They leave out those values in every method where HSE06's hole didn't stay at the defect, and r²SCAN's lies over 0.2 eV above one that spread or went elsewhere. A formation energy has the Fermi level at the same method's conduction edge, counts O from ½O₂ at rest, and has Kumagai and Oba's correction for a charge's images. A level (q/q′) is the Fermi level at which those charges' lowest forms tie. Unless they say otherwise, levels are counted from the same method's conduction edge in the perfect cell, with its atoms at rest, so a positive one is in the band. The valence edge is that cell's highest filled level, and a level under it means that the holes would rather be in the band. Two charges' forms may lie at different places, and what is calculated from both then includes the energy of that move. The edges are from a 2×2×2 mesh through Γ. Electrons that spread over more than a quarter of the atoms are the band's, and give no value. Atoms' charges and spins, lengths and harmonic wavenumbers are r²SCAN's, the last with all but the defect's own atoms held. A free energy adds the ideal gases, those atoms' modes and an O₂'s spin states, less the chosen O's three modes for each O of the film that those atoms include or replace, and no other change in the film's vibrations or edges. To see whether the glass itself had relaxed, each of r²SCAN's forms was undone and relaxed, which can miss a gain. A form one hop away wasn't, and may include one. It's the end of a hop that was recorded, and others may end lower. In, Ga and Zn count as bonded to O, F or N within 2.65, 2.35 and 2.5 Å, and to Cl within 0.35 more. Two anions are bonded within 2.1 Å, or 2.3 with Cl. A metal's count of O leaves out an added O₂. Its bond to O is broken or made if it passes that length by 0.15 Å on both sides. Coordinates are in Å from the middle of the defect's anions, or from the O that has most of a lone hole, as are a form's distances to the chosen site and to other forms. The film's change leaves out any atom that is added or taken out, with its bonds.", "film's_making": "The film is modelled by 8 cubic, periodic and stoichiometric cells of 168 atoms, with no surface and no hydrogen of their own. A learned potential cooled each from a melt, at 10 K/ps from 1,900 to 700 K, at no pressure. r²SCAN relaxed the cells to zero pressure, though a cube keeps a shear stress of about 1 GPa, and aged them: it put a vacancy (neutral, and +2) or a proton at each O, or a hydride beside each metal atom, relaxed, undid that and relaxed again, and kept any form that was over 0.04 eV lower with no O–O or metal–metal bond. A wider search can still find lower ones. A sputtered or ALD film isn't made so, and its structure may differ.", "known_errors": "At 30 sites of ten such defects in three compositions, r²SCAN's search was repeated with up to twice the starts and other random shakes. Of their 55 forms, 51 kept their energy within 0.05 eV. The other four differed by 0.3 to 0.5 eV (20 to 35% of r²SCAN's mean gap), two each way, so a search can miss a lower form. In cells four times as large, relaxed again in r²SCAN at the lower cutoff and with no new search, 55 formation energies moved by 0.13 eV, and 39 levels by 0.12 (root mean squares; both about 9% of that gap). Those of charged added O, of two holes and of two trapped electrons moved by up to 0.5. At the same structures, 16 r²SCAN levels differed in VASP by 0.04 eV, and 47 formation energies by 0.08 (root mean squares; 3 and 6% of that gap). From each method's conduction edge, 27 two-electron levels of added O, and of N, F or Cl in an O's place, lay on average 0.60 eV higher in r²SCAN than in the RPA with G₀W₀'s edge, and 0.42 higher in HSE06 (20 and 14% of G₀W₀'s gap). DD-PBE0's and HISS's differed from the RPA's by 2 and 4% of it (root mean squares).", "lab_check": "No energy or level of this defect in an amorphous film was compared with a measurement, so those and their trends with composition are unchecked. We found no sound measured energy of a peroxide of In, Ga or Zn. In crystals, the enthalpies of making Li₂O₂, SrO₂ and BaO₂ from their metals' oxides and O₂ were compared with measured ones, at 298 K and with r²SCAN's harmonic modes. HSE06's were too high by 0.29 eV for each added O (a root mean square; 49% of their size), which misses our bar of 0.2 eV, DD-PBE0's by 49%, HISS's by 41% and r²SCAN's by 27%. HSE06's changes between metals were off by 17% of the measured changes, within our bar of 50%. HSE06's gap of amorphous InGaZnO₄ is 21% under measured ones, and DD-PBE0's and HISS's are 8 to 9% over.", "cell": {"atoms": "In12 Ga36 Zn24 O96", "side_Å": 12.89, "film's_density_g/cm³": 5.48}, "site": "cell 5, site 78, an O that was chosen at random, apart from its cell's others", "cell's_gap_eV": {"r²SCAN": 1.63, "HSE06": 2.81, "DD-PBE0": 3.96, "HISS": 3.77, "HSE06, relaxed": 2.85}, "calculated_static_permittivity_in_the_correction": 11.3, "charges": [{"charge": "0", "starting_structures": "45", "it_is": "a peroxide ion", "bonds": ["O–O at 1.493 Å"], "its_anions": [{"atom": "O", "its_metals_(and_how_many_O_each_has)": "Ga at 1.92 Å (5 O), Zn at 2.12 Å (4 O)", "Bader_charge_e": -0.7}, {"atom": "O", "its_metals_(and_how_many_O_each_has)": "Ga at 1.89 Å (4 O), Zn at 2.00 Å (4 O)", "Bader_charge_e": -0.73}], "from_the_chosen_site_Å": 3.01, "film's_change": {"furthest_move": "O by 0.94 Å", "move_over_0.5_Å": "2 O", "bonds_broken": "1 In–O, 1 Ga–O and 1 Zn–O", "bonds_made": "1 Zn–O"}, "atoms_within_3.5_Å_xyz": "O -0.02 -0.19 -0.72; O 0.02 0.19 0.72; Ga 1.51 -0.88 1.17; Ga 1.35 0.89 -1.53; Zn -1.23 1.74 0.88; Zn -2.11 -0.38 -1.02; O 2.63 -0.14 -0.14; O -2.34 1.48 -0.74; O 1.41 -2.64 1.03; O 0.21 2.21 -2.43; O 2.17 2.44 -0.85; O -1.72 -1.45 -2.55; O -0.34 3.38 0.30; O -3.15 -1.36 0.32", "its_own_atoms'_wavenumbers_cm⁻¹": [871, 601, 493, 304, 232, 188], "formation_energy_eV": {"r²SCAN": 0.78, "HSE06": 0.94, "DD-PBE0": 0.92, "HISS": 0.86, "HSE06, relaxed": 0.93}, "to_add_for_a_free_energy_eV": {"against": "0.2 bar of O₂"}}, {"charge": "−1", "starting_structures": "17, of which 14 spread the hole over many atoms", "its_anions": [{"atom": "O", "its_metals_(and_how_many_O_each_has)": "Ga at 1.88 Å (5 O), In at 2.11 Å (6 O), In at 2.18 Å (6 O)", "Bader_charge_e": -1.07, "spin": 0.41}], "atoms_with_at_least_0.1_of_the_hole's_spin": [{"atom": "O", "its_metals_(and_how_many_O_each_has)": "Ga at 1.89 Å (5 O), Ga at 1.98 Å (5 O), In at 2.32 Å (6 O)", "Bader_charge_e": -1.0, "spin": 0.51, "is_the_defect's_own_atom": false}, {"atom": "O", "its_metals_(and_how_many_O_each_has)": "Ga at 1.88 Å (5 O), In at 2.11 Å (6 O), In at 2.18 Å (6 O)", "Bader_charge_e": -1.07, "spin": 0.41, "from_the_first_Å": 2.21, "is_the_defect's_own_atom": true}], "from_the_chosen_site_Å": 4.68, "film's_change": {"furthest_move": "O by 0.93 Å", "move_over_0.5_Å": "2 O and 1 Zn", "bonds_broken": "2 In–O and 1 Zn–O", "bonds_made": "1 Ga–O and 1 Zn–O"}, "atoms_within_3.5_Å_xyz": "O 0.00 0.00 0.00; Ga -0.70 -0.83 -1.53; In 0.68 1.99 -0.08; In -1.42 -0.02 1.65; O -2.13 0.14 -0.56; O 1.03 -1.38 -1.96; O 2.52 0.77 0.25; O -0.49 1.86 1.86; O 0.97 -1.30 2.37; Ga 2.39 -0.60 1.50; O -1.59 -2.08 1.22; Zn 2.47 -0.05 -1.63; O -0.94 0.45 -2.94; O -1.00 2.83 -1.03; O 1.64 1.81 -2.09; Ga -2.28 1.64 -1.71; O -1.82 -2.32 -1.67", "formation_energy_eV": {"r²SCAN": 0.08, "HSE06": 0.23, "DD-PBE0": -0.26, "HISS": -0.18, "HSE06, relaxed": 0.2}, "of_which_the_images'_correction_in_r²SCAN_eV": 0.09, "the_hole_as_it_relaxed_in_HSE06_directly,_with_that_method's_lengths_and_spins": {"its_anions": [{"atom": "O", "its_metals_(and_how_many_O_each_has)": "Ga at 1.87 Å (5 O), In at 2.09 Å (6 O), In at 2.16 Å (6 O)", "spin": 0.4}], "atoms_with_at_least_0.1_of_the_hole's_spin": [{"atom": "O", "its_metals_(and_how_many_O_each_has)": "Ga at 1.89 Å (5 O), Ga at 1.99 Å (5 O), In at 2.34 Å (6 O)", "spin": 0.55, "is_the_defect's_own_atom": false}, {"atom": "O", "its_metals_(and_how_many_O_each_has)": "Ga at 1.87 Å (5 O), In at 2.09 Å (6 O), In at 2.16 Å (6 O)", "spin": 0.4, "from_the_first_Å": 2.17, "is_the_defect's_own_atom": true}], "from_the_chosen_site_Å": 4.65, "from_the_other_charges'_forms_Å": {"0": 6.3, "−2": 1.7}, "film's_change": {"furthest_move": "O by 0.95 Å", "move_over_0.5_Å": "2 O and 1 Zn", "bonds_broken": "2 In–O and 1 Zn–O", "bonds_made": "1 Ga–O and 1 Zn–O"}, "formation_energy_eV": {"HSE06, relaxed": 0.2}}}, {"charge": "−2", "starting_structures": "39", "it_is": "an oxide ion", "its_anions": [{"atom": "O", "its_metals_(and_how_many_O_each_has)": "Ga at 1.94 Å (4 O), Ga at 1.98 Å (5 O), Ga at 2.02 Å (5 O), In at 2.26 Å (6 O)", "Bader_charge_e": -1.32}], "from_the_chosen_site_Å": 4.58, "film's_change": {"furthest_move": "O by 1.37 Å", "move_over_0.5_Å": "4 O, 1 Ga and 2 Zn", "bonds_broken": "1 In–O, 3 Ga–O and 3 Zn–O", "bonds_made": "1 In–O and 3 Zn–O"}, "atoms_within_3.5_Å_xyz": "O 0.00 0.00 0.00; Ga -0.83 -0.06 -1.76; Ga 1.77 0.64 0.60; Ga -0.57 -1.77 0.79; In -1.81 1.13 0.76; O -2.29 -0.92 0.21; O 0.16 -2.41 -0.85; O 0.96 0.93 2.24; O -1.56 1.62 -1.42; O 1.89 1.98 -0.76; O 2.73 -0.73 -0.35; O 0.57 -0.12 -2.91; O 0.91 -2.16 1.86; Ga 2.02 -2.31 -0.92; O -1.80 0.23 2.68; O -0.84 3.02 0.90; In 0.13 3.19 -1.10", "its_own_atoms'_wavenumbers_cm⁻¹": [588, 461, 427], "formation_energy_eV": {"r²SCAN": -1.17, "HSE06": -1.31, "DD-PBE0": -2.3, "HISS": -2.25, "HSE06, relaxed": -1.36}, "of_which_the_images'_correction_in_r²SCAN_eV": 0.42, "to_add_for_a_free_energy_eV": {"against": "0.2 bar of O₂"}}], "between_the_charges'_forms_in_r²SCAN_Å": {"0 and −1": 6.3, "0 and −2": 6.9, "−1 and −2": 1.6}, "levels_from_the_conduction_edge_eV": {"(0/−2)": {"r²SCAN": -0.97, "HSE06": -1.12, "DD-PBE0": -1.61, "HISS": -1.56, "HSE06, relaxed": -1.14}, "(0/−1)": {"r²SCAN": -0.7, "HSE06": -0.71, "DD-PBE0": -1.19, "HISS": -1.04, "HSE06, relaxed": -0.73}, "(−1/−2)": {"r²SCAN": -1.25, "HSE06": -1.53, "DD-PBE0": -2.03, "HISS": -2.07, "HSE06, relaxed": -1.56}}, "those_levels_over_the_valence_edge_eV": {"(0/−2)": {"r²SCAN": 0.66, "HSE06": 1.69, "DD-PBE0": 2.35, "HISS": 2.21, "HSE06, relaxed": 1.71}, "(0/−1)": {"r²SCAN": 0.93, "HSE06": 2.1, "DD-PBE0": 2.77, "HISS": 2.72, "HSE06, relaxed": 2.12}, "(−1/−2)": {"r²SCAN": 0.38, "HSE06": 1.28, "DD-PBE0": 1.92, "HISS": 1.7, "HSE06, relaxed": 1.29}}, "correlation_energy_U,_the_second_electron's_level_less_the_first's_eV": {"r²SCAN": -0.55, "HSE06": -0.82, "DD-PBE0": -0.85, "HISS": -1.03, "HSE06, relaxed": -0.83}, "stablest_of_these_charges_at_the_conduction_edge,_before_any_hop": {"r²SCAN": "−2", "HSE06": "−2", "DD-PBE0": "−2", "HISS": "−2", "HSE06, relaxed": "−2"}, "those_methods_agree_on_it": true, "notes": ["At charge −2, this is the form into which it settled while its hops were searched, 0.11 eV under the first search's lowest in r²SCAN.", "At charge −2, the film doesn't go back once the defect is undone, but in r²SCAN stays 0.10 eV over where it began."], "note_on_the_runs": "A run of rough relaxations has up to four, with the time of all and the steps of the longest.", "run_times": ["rough r²SCAN relaxations of a search, in our DFT code, 46 runs (168 to 169 atoms): 144 to 1,304 s each on 4 vCPUs (AMD EPYC, AMD EPYC 9755, Intel Xeon).", "relaxations with a learned potential, and not DFT, 2 runs (169 atoms): 6 to 7 s each on one shared H100.", "r²SCAN relaxation and single point, in our DFT code, 11 runs (168 to 169 atoms): 155 to 676 s each on 8 vCPUs (AMD EPYC, AMD EPYC 9755, Intel Xeon).", "single points in HSE06, DD-PBE0, HISS, with the search for lower states, in our DFT code, 5 runs (169 atoms): 42 to 125 s each on one H100.", "HSE06 relaxation and single point, in our DFT code, 7 runs (169 atoms): 21 to 73 s each on one H100.", "r²SCAN force constants by finite differences, in our DFT code, 4 runs (168 to 169 atoms): 171 to 443 s each on 8 vCPUs (AMD EPYC, AMD EPYC 9755, Intel Xeon).", "the molecule O₂ in each method, in our DFT code (2 atoms): 68 s on one H200.", "rough r²SCAN relaxations of a search, in our DFT code (168 atoms): 69 s on 8 vCPUs (AMD EPYC).", "single points in HSE06, DD-PBE0, HISS, with the search for lower states, in our DFT code (168 atoms): 50 s on one H200.", "HSE06 relaxation and single point, in our DFT code (168 atoms): 25 s on one H200.", "single points in r²SCAN, HSE06, DD-PBE0, HISS, with the search for lower states, in our DFT code (168 atoms): 118 s on one H200.", "single points in HSE06, with the search for lower states, in our DFT code (168 atoms): 45 s on one H100."]}